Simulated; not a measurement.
{"formula": "Ni(O2)2F2", "space_group": "Pca2_1", "property": "refractive index and optical absorption", "method": {"name": "r²SCAN+rVV10 by independent particles, moved to HSE06's gap, without excitons, local fields, phonons or spin–orbit coupling", "program": "dft", "known_error": "We have no test on magnets, and in our tests on 54 other crystals with direct gaps over 1.2 eV, it missed the refractive index measured below the gap by 3% on average."}, "notes": ["In a magnet one shift for all transitions is crude, and those within an ion's own shell, which colour many such crystals, are missing. Local fields would lower the index and the absorption most for light polarised perpendicular to its chains.", "Local fields, which are strong in an O–O pair, would lower the index most along its bond, and can halve the birefringence.", "The onsets share the error of HSE06's gap. In our tests on 44 magnetic insulators of 3d metals, HSE06 missed the measured gap, mostly an edge of absorption, by 0.7 eV on average, and was usually too wide.", "The remaining notes are on the crystal's structure and ground state.", "Without a U, the gap in r²SCAN+rVV10 of a compound with moments on an open d shell can be several times too narrow.", "r²SCAN+rVV10 can choose the wrong magnetic order, or give one to a crystal that really has none."], "caution": "The crystal's structure or ground state is in some doubt; see the notes after the results.", "structure": {"cell": {"a": 14.265, "b": 4.8, "c": 5.22}, "sites": [["Ni", "4a", 0.205, 0.3173, 0], ["O", "4a", 0.0512, 0.4846, 0.3078], ["O", "4a", 0.1098, 0.5766, 0.1616], ["O", "4a", 0.095, 1.0738, 0.8875], ["O", "4a", 0.081, 1.0071, 0.6669], ["F", "4a", 0.207, 0.0994, 0.3037], ["F", "4a", 0.1981, 0.5219, 0.6872]], "relaxed_in": "r²SCAN+rVV10", "starting_structure": "a calculated one from the Alexandria database"}, "values": {"refractive_index_at_long_wavelengths": 1.73, "electronic_permittivity": 3.0, "refractive_index_at_589_nm": 1.83, "refractive_index_at_589_nm_by_polarisation": {"along a": 1.93, "along b": 1.66, "along c": 1.89}, "birefringence_at_long_wavelengths": 0.206, "birefringence_at_589_nm": 0.272, "abbe_number": 7.8, "onset_of_direct_absorption_at_1_per_μm_eV": 3.17, "onset_above_band_gap_eV": 0.05, "onset_of_direct_absorption_at_10_per_μm_eV": 3.2, "direct_absorption_at_589_nm_per_μm": 0, "efficiency_of_an_ideal_solar_cell_0.5_μm_thick_by_direct_absorption_percent": 2.9}, "ground_state": {"method": "r²SCAN+rVV10", "program": "dft", "energy_above_hull_meV_per_atom": 131, "magnetic_order": "antiferromagnetic"}, "notes_on_the_results": {"notes": ["Every transition is moved up by 1.57 eV, which makes the least direct gap 3.17 eV, as in HSE06. The band gap in HSE06 is 3.12 eV, and without phonons nothing is absorbed between the two.", "The transition across r²SCAN+rVV10's least direct gap is weak: its Kane energy 2|p|²/m is 0.03 eV, as a mean over polarisations (0.07 along a, 0.02 along b and 0.00 along c). Several states lie at each end, and the Kane energy is summed over those at one end. No transition at that point up to 3.0 eV higher has a mean Kane energy of 1 eV. But absorption is strong just above that gap, so the transition across the least direct gap doesn't describe the edge.", "The polarisations' onsets lie close together: their spread, from where one reaches 1 per μm to where all do, is 0.02 eV.", "Up to 10 eV, the mean ε₂, smoothed, has 5 peaks, of which the lowest in energy and the most prominent are 3.0 at 3.4 eV, 1.7 at 6.1 eV, 1.8 at 7.6 eV and 3.3 at 9.3 eV.", "Sunlight (AM1.5G) offers 1.3 mA/cm² above the band gap of 3.12 eV, of which a film 500 nm thick on a mirror, with no reflection at its front, absorbs 1.1 by direct transitions. With only the radiative loss of a perfect absorber with that gap, a film's efficiency would be 2.9%.", "The remaining notes are on the crystal's structure and ground state.", "The crystal's relaxation moved far from the starting structure."]}, "run_times": {"this_property": ["HSE06 single point with band energies (56 atoms, 8 k-points, bands at 4 k-points, spin-polarised): 2.5 min on 32 vCPUs (AMD EPYC).", "r²SCAN+rVV10 single point with independent-particle optics, 2 runs (56 atoms, 60 k-points, spin-polarised): 7.2 min (1 k-point for the optics, 117 empty bands) and 49 min (197 empty bands) on 16 vCPUs (AMD EPYC).", "Together these used 16 vCPU-hours."]}}